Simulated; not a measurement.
{"material": "amorphous Zr₀.₈La₀.₂O₁.₉ on GaN", "family": "amorphous insulators on GaN and silicon carbide", "design": {"channel": "GaN", "host": "Zr", "guest": "La", "share": 0.2, "nitrogen": 0}, "what": "band alignment of amorphous Zr₀.₈La₀.₂O₁.₉ on GaN(0001)", "method": "The line-up is the mean of 10 stacks in r²SCAN, and the insulator's edges are the median of 6 vibrating cells in dielectric-dependent PBE0. All were quenched with the learned potential PET-MAD. The channel's edges are HSE06's, with spin–orbit coupling. The code is our DFT code, but for the channel's lattice and spin–orbit shift and the permittivity, which are VASP's. The interfaces are abrupt, with no interlayer. A stack has a gap if r²SCAN gives it over 0.3 eV at its one k-point. The others are averaged in, and the barriers are unsound if they are the majority. The optical permittivity is from r²SCAN in VASP.", "check_against_measurements": {"summary": "Barriers for holes were compared with 18 photoemission values from three groups, mostly of simple oxides on GaN. A change of insulator within one group's values was 0.63 eV off, against 1.03 eV for predicting no change, but among the metal oxides alone it was hardly better than predicting no change. Barriers for electrons failed the same check (1.6 eV off, no better than no change), and oxynitrides, the interface's own dipole and the other properties are unchecked.", "properties": {"barrier for holes": {"bar": "missed, with an error in a change of 0.63 eV, where 0.5 was allowed and predicting no change gives 1.03", "least_change_taken_as_resolved": "0.65 eV"}}, "failed": {"barrier for electrons": "an error in a change of 1.63 eV, against a bar of 0.50 and 1.60 for predicting no change"}}, "known_limit": "Against 12 measured cases on GaN and SiC, ten of this method's conduction edges were within about 0.8 eV, as often high as low. MgO's was about 3 eV too low, and that of an oxide of Al and Ti 1.5 eV too high. So a change in the barrier for electrons between insulators was no better than predicting none.", "caveats": ["By our own rule, a cell is partly crystallised if its cations' strongest Bragg peak is over half a perfect crystal's. Glassy ones have 0.15 to 0.4 of it, and some lie between.", "The hybrid's gaps of these glasses can miss those of real films by about 2 eV either way. Silica's is 9.9 eV against a measured 8.9 (Afanas'ev and Stesmans, 2000), and MgO's barriers on GaN are 2.3 eV for holes and 0.1 for electrons, against a measured 1.2 and 2.8 (Supardan and colleagues, 2019)."], "against_photoemission": "This very pair wasn't compared. In the check's ZrO₂ on GaN, the insulator's conduction edge over the channel's valence edge is 0.32 eV below one group's measured value, and the barrier for holes is 0.75 eV above one group's measured value. This design may miss by another amount.", "percent_of_stacks_with_a_gap": 100.0, "channel_gap_ev": 3.154, "values": {"electron_barrier_ev": 1.385, "hole_barrier_ev": 1.166, "insulator_gap_ev": 5.706, "density_g_cm3": 5.464, "optical_permittivity": 4.407}, "standard_errors_of_sampling": {"electron_barrier_ev": 0.069, "hole_barrier_ev": 0.076, "insulator_gap_ev": 0.066, "density_g_cm3": 0.045, "optical_permittivity": 0.038}, "partly_crystallised_but_counted_with_the_rest": {"stacks": "3 of 10", "cells_of_the_glass": "3 of 6"}, "definitions": "The barrier for holes is the channel's valence edge less the insulator's, and that for electrons is the insulator's conduction edge less the channel's. By our own rule, the glass's valence edge passes over one filled level for every 20 anions, which in oxides usually puts it 0.2 to 0.7 eV under the highest, and with nitrogen can put it further. Its conduction edge passes over up to as many empty levels that are spread over fewer than ten atoms.", "run_times": ["r²SCAN and HSE06 on the channel's crystal in our DFT code (4 atoms): 11 s on 16 vCPUs (Intel Xeon).", "melt, quench and vibrations of the glass with PET-MAD, 6 runs (87 atoms): 1,608 to 2,473 s each on 4 vCPUs (AMD EPYC).", "r²SCAN relaxation of the glass in our DFT code, 6 runs (87 atoms): 138 to 310 s each on 16 vCPUs (AMD EPYC, Intel Xeon).", "levels of the glass in our DFT code, once with HSE06 and twice with dielectric-dependent PBE0, 6 runs (87 atoms): 218 to 367 s each on 16 vCPUs (AMD EPYC, Intel Xeon).", "melt and quench of the insulator on the channel with PET-MAD, 10 runs (293 atoms): 1,177 to 1,541 s each on 16 vCPUs (AMD EPYC).", "r²SCAN relaxation of the stack in our DFT code, 10 runs (383 atoms): 497 to 1,915 s each on 16 vCPUs (Intel Xeon)."]}